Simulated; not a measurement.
{"formula": "K2SO4", "space_group": "Pnma", "property": "the optical frequencies, with the atoms that move in each", "method": {"name": "lattice dynamics at Γ, starting from the crystal as relaxed in LDA", "program": "our DFT code", "run_in": "LDA", "as_run": ["Our DFT code calculated the vibrations at Γ by perturbation theory in LDA, for the relaxed crystal."], "in_general": "The harmonic frequencies at the zone centre of the primitive cell are calculated in the ground state's own method and magnetic order, for a metal or an insulator. They leave out the longitudinal shift, anharmonicity and the rest of the zone, so they can't show that a crystal is stable. Against 15 or more crystals' measurements, r²SCAN's and HSE06's highest frequency was typically 2 or 3% off, more if soft. Our DFT code gives the force constants, or VASP the forces on displaced atoms, from which our own scripts take them. The scripts impose the crystal's symmetry and the acoustic sum rule, and find the modes."}, "notes": ["Our DFT code calculated the vibrations at Γ by perturbation theory in LDA, for the relaxed crystal."], "structure": {"cell": {"a": 7.254, "b": 5.588, "c": 9.778}, "sites": [["K", "4c", 0.0122, 0.25, 0.2012], ["K", "4c", 0.3312, 0.25, 0.9105], ["S", "4c", 0.2676, 0.25, 0.5796], ["O", "4c", 0.1998, 0.25, 0.4362], ["O", "4c", 0.4709, 0.25, 0.5832], ["O", "8d", 0.1961, 0.0335, 0.6494]], "relaxed_in": "LDA", "starting_structure": "a measured one from the Crystallography Open Database"}, "values": {"lowest_optical_vibration_at_Γ_in_cm⁻¹": 42, "highest_vibration_at_Γ_without_the_longitudinal_shift_in_cm⁻¹": 1169}, "notes_on_the_results": {"notes": ["Optical vibrations at Γ in cm⁻¹, each with the element that has the largest share of its kinetic energy: 42 (65% O), 52 (55% O), 75 (43% K), 75 (55% O), 77 (51% O), 84 (88% O), 89 (81% O), 91 (50% O), 94 (51% K), 99 (40% K), 104 (83% O), 104 (51% O), 107 (75% K), 109 (87% O), 110 (78% K), 114 (47% K), 115 (68% K), 119 (62% K), 120 (76% O), 120 (56% K), 123 (91% K), 129 (70% O), 131 (54% O), 134 (50% O), 137 (65% K), 138 (47% K), 140 (48% O), 141 (82% K), 145 (83% O), 147 (88% K), 150 (60% K), 157 (47% O), 159 (60% K), 159 (51% O), 163 (44% K), 164 (50% K), 165 (44% K), 173 (62% K), 177 (70% K), 177 (74% K), 182 (81% K), 186 (60% K), 195 (58% K), 201 (86% K), 204 (77% K), 430 (99% O), 432 (100% O), 433 (100% O), 433 (100% O), 436 (100% O), 439 (100% O), 439 (100% O), 440 (100% O), 587 (76% O), 589 (77% O), 591 (76% O), 591 (76% O), 592 (78% O), 593 (76% O), 594 (77% O), 596 (77% O), 598 (79% O), 599 (77% O), 604 (78% O), 611 (80% O), 978 (100% O), 978 (100% O), 979 (100% O), 979 (100% O), 1092 (56% O), 1105 (56% O), 1106 (56% O), 1107 (56% O), 1108 (56% O), 1110 (56% O), 1110 (56% O), 1122 (57% O), 1144 (56% O), 1145 (55% O), 1166 (55% O), 1169 (55% O). In a polar crystal these are the transverse frequencies.", "Each element's frequency in cm⁻¹, if one of its atoms moved in every primitive cell, all in step, with the other atoms held, as a root mean square over sites and directions: K 143, S 804 and O 601. The root mean square of all the frequencies at Γ, with the three acoustic ones as zero, is 552 cm⁻¹."]}, "run_times": {"this_calculation": ["Our DFT code, LDA DFPT Γ-point phonons with their ground state (28 atoms, 24 k-points): 1.7 min on 16 vCPUs (AMD EPYC)."]}}